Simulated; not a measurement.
{"formula": "Bi2Sn2Se5", "space_group": "P-3m1", "property": "Seebeck coefficient against doping and temperature", "of": {"carriers": "electrons"}, "method": {"name": "Boltzmann equation at a constant relaxation time, on HSE06's bands with spin–orbit coupling, as our own script fitted them to its levels and r²SCAN's", "program": "The DFT code and BoltzTraP2 26.3.1", "known_error": "In our tests on five undoped semimetals at 300 K, it had the wrong sign in two, and missed the measured coefficients by 8 to 79 μV/K, while it gave another, Fe₂VAl, a false gap of about 1 eV. In later tests with the DFT code on ScAs and WSi₂, whose bands overlap by over 1 eV, it had the right signs, and missed their small coefficients by up to 7 μV/K. In our tests on 16 doped crystals with gaps under 1 eV in r²SCAN, it missed 66 measured coefficients by 20 μV/K in the median, and nine in ten by under 70. Our checks add no k-points between the lines that a note describes, so a value can occasionally be off by several times what they show, above all where many bands cross near an edge, as in a supercell."}, "notes": ["Each mass is that of one parabolic band with as many electrons and the same conductivity or Seebeck coefficient. Those are of the electrons alone, and count the undoped crystal's own among them.", "The values without an axis are for grains of all orientations side by side.", "While one sign of carrier conducts, the coefficient depends on how the relaxation time changes with energy, and not on its length. The second set of values has scattering in proportion to the density of states, which in doped crystals missed measurements by more, nearly always falling short, and sometimes had the wrong sign.", "Doping only moves the Fermi level in the static crystal's bands, which is crude at 10²¹ per cm³. Phonon drag and polarons are left out, and whether the crystal can be so doped or so heated isn't calculated.", "The remaining notes are on the crystal's structure and ground state.", "Without spin–orbit coupling, the gap in r²SCAN+rVV10 of a compound of Pb, Bi or Po can be far wider than the real one, as it is in PbTe and Bi₂Te₃.", "With spin–orbit coupling a gap in r²SCAN+rVV10 is usually too narrow, so it needn't be nearer the real one than the gap without."], "caution": "Some of these results are doubtful; see the notes after them.", "values": {"net_doping_per_cm3": [1e+18, 1e+19, 1e+20, 1e+21], "seebeck_coefficient_microvolt_per_K": {"300 K": [-152, -132, -65, null], "600 K": [97, -21, -113, null], "900 K": [92, 61, -105, null]}, "seebeck_coefficient_with_scattering_by_density_of_states_microvolt_per_K": {"300 K": [-196, -57, -18, null], "600 K": [-107, -97, -59, null], "900 K": [-90, -91, -86, null]}, "seebeck_coefficient_by_axis_microvolt_per_K": {"a": {"300 K": [-192, -138, -71, null], "600 K": [37, -71, -120, null], "900 K": [40, 10, -121, null]}, "c": {"300 K": [-6, -102, 42, null], "600 K": [284, 202, 15, null], "900 K": [289, 282, 110, null]}}, "conductivity_over_relaxation_time_1e18_per_ohm_m_s": {"300 K": [0.16, 0.91, 4.4, null], "600 K": [1.2, 1.3, 4.5, null], "900 K": [3.4, 3.4, 5.0, null]}, "conductivity_over_relaxation_time_by_axis_1e18_per_ohm_m_s": {"a": {"300 K": [0.18, 1.1, 6.3, null], "600 K": [1.4, 1.6, 6.4, null], "900 K": [4.0, 4.1, 7.0, null]}, "c": {"300 K": [0.1, 0.44, 0.75, null], "600 K": [0.88, 0.71, 0.7, null], "900 K": [2.1, 1.9, 1.0, null]}}, "undoped_seebeck_coefficient_microvolt_per_K": {"300 K": 78, "600 K": 111, "900 K": 95}, "undoped_seebeck_coefficient_with_scattering_by_density_of_states_microvolt_per_K": {"300 K": -219, "600 K": -107, "900 K": -89}, "undoped_seebeck_coefficient_by_axis_microvolt_per_K": {"a": {"300 K": -5, "600 K": 52, "900 K": 44}, "c": {"300 K": 272, "600 K": 291, "900 K": 290}}, "undoped_conductivity_over_relaxation_time_1e18_per_ohm_m_s": {"300 K": 0.11, "600 K": 1.2, "900 K": 3.4}, "undoped_conductivity_over_relaxation_time_by_axis_1e18_per_ohm_m_s": {"a": {"300 K": 0.12, "600 K": 1.4, "900 K": 4.0}, "c": {"300 K": 0.1, "600 K": 0.91, "900 K": 2.1}}, "undoped_carriers_of_each_sign_per_cm3": {"300 K": 5.5e+17, "600 K": 9.1e+18, "900 K": 3.3e+19}, "fermi_level_above_the_conduction_band_bottom_eV": {"300 K": [-0.02, 0.06, 0.19, null], "600 K": [0.0, 0.03, 0.18, null], "900 K": [0.04, 0.05, 0.16, null]}, "conductivity_mass_in_electron_masses": {"300 K": [0.26, 0.31, 0.64, null], "600 K": [0.43, 0.45, 0.63, null], "900 K": [0.57, 0.58, 0.65, null]}, "seebeck_mass_in_electron_masses": {"300 K": [0.21, 0.24, 0.48, null], "600 K": [0.32, 0.33, 0.47, null], "900 K": [0.42, 0.43, 0.48, null]}, "highest_power_factor_over_relaxation_time_1e10_W_per_m_K2_s": {"300 K": 2.3, "600 K": 6.1, "900 K": 18}, "doping_at_that_power_factor_per_cm3": {"300 K": 2e+20, "600 K": 1e+20, "900 K": 6e+20}, "seebeck_coefficient_at_that_power_factor_microvolt_per_K": {"300 K": -56, "600 K": -99, "900 K": -90}, "with_a_coefficient_of_at_least_100_microvolt_per_K": {"highest_power_factor_over_relaxation_time_1e10_W_per_m_K2_s": {"300 K": 1.6, "600 K": 6.1, "900 K": 10}, "doping_at_that_power_factor_per_cm3": {"300 K": 1e+19, "600 K": 1e+20, "900 K": 2e+20}, "seebeck_coefficient_at_that_power_factor_microvolt_per_K": {"300 K": -122, "600 K": -101, "900 K": -101}}, "gap_of_these_bands_eV": 0.14}, "structure": {"cell": {"a": 4.182, "c": 16.697}, "sites": [["Bi", "2c", 0, 0, 0.3261], ["Sn", "2d", "1/3", "2/3", 0.1061], ["Se", "1a", 0, 0, 0], ["Se", "2d", "1/3", "2/3", 0.4173], ["Se", "2d", "1/3", "2/3", 0.7904]], "relaxed_in": "r²SCAN+rVV10", "starting_structure": "a calculated one, made by putting other elements into a structure from the Materials Project or the Crystallography Open Database and relaxing it with the learned potential PET-OMat"}, "ground_state": {"method": "r²SCAN+rVV10", "program": "dft", "energy_above_hull_meV_per_atom": 18, "magnetic_order": "none"}, "notes_on_the_results": {"notes": ["The bands are r²SCAN's, corrected by a fit to HSE06's own levels at 34 k-points. Near the edges the fit misses a point that is left out of it by about 2 meV, on average.", "The bands have a gap of 0.14 eV, against a gap of 0.03 eV in r²SCAN with spin–orbit coupling. A narrow gap or an overlap can change much with the method, and these results with it. HSE06 was made self-consistent on a thin k-mesh, which can widen a narrow gap by about 0.05 eV.", "The sums count the calculated bands' states within 1.2 eV of the band edges, with BoltzTraP2's limit on the Fermi function's argument (fd._FD_XMAX) set to 60. For the second set, our script finds the mean squared velocity at each energy in bins of 0.005 meV, on up to eight randomly shifted k-meshes.", "BoltzTraP2 interpolated the bands from 2,353 k-points that symmetry leaves distinct, and misses further points near the edges by about 1 meV. The crystal's lattice planes lie up to 16.7 Å apart, so each k-point near a band edge was put on a line of 16 across the zone, at right angles to those planes. As a check, the sums were repeated with lines of half as many, and with a Fourier series that is smoother from one line to the next, and on a coarser mesh of the interpolated bands, each time with other random shifts. That changes the given tables of Seebeck coefficients and conductivities by 1% or less, with a coefficient's size taken as at least 86 μV/K and at most 500.", "The undoped crystal's own electrons and holes change the coefficient by 10 μV/K or more up to 10¹⁸ per cm³ at 300 K, up to 10¹⁹ at 600 K and up to 10²⁰ at 900 K, and the second set's often at heavier doping and lower temperature too. Those values, of which some even have their sign reversed, hang on the gap, and on giving electrons and holes the same relaxation time.", "The undoped values hang on the gap, and the coefficient above all on the assumption that electrons and holes have the same relaxation time. At 300, 600 and 900 K the two sets disagree even in its sign, so the bands alone don't settle it.", "A null Seebeck coefficient at one doping is where the Fermi level would lie over 0.5 eV beyond the gap, which wasn't calculated.", "The highest power factor is sought among the dopings of 10¹⁷ to 10²¹ per cm³ that give the coefficient the carriers' own sign, and leave the Fermi level within 0.5 eV of the gap. At 900 K it is still rising at one of those limits. At 300, 600 and 900 K its coefficient is under 100 μV/K in size, so the carriers' own conduction of heat would leave a poor thermoelectric."]}, "run_times": {"this_property": ["r²SCAN single point, 2 runs (9 atoms): 7 s (36 k-points) and 12 s (225 k-points) on 4 vCPUs (AMD EPYC).", "r²SCAN single point with band energies (9 atoms, 144 k-points, bands at 95 k-points): 14 s on 16 vCPUs (AMD EPYC).", "r²SCAN single point with band energies (9 atoms, 144 k-points, bands at 46 k-points): 19 s on 4 vCPUs (AMD EPYC).", "r²SCAN+SOC single point with band energies, 8 runs (9 atoms, 98 k-points): from 15 s (bands at 4 k-points) to 28 s (bands at 75 k-points) on 16 vCPUs, summing to 2.8 min.", "Gaussian-process model of a hybrid's correction to the bands, 3 runs: 1 s each on 4 vCPUs (Intel Xeon), summing to 3 s.", "HSE06+SOC single point with band energies, 2 runs (9 atoms, 16 k-points, light settings): 2.8 min (bands at 18 k-points) and 3.6 min (bands at 12 k-points) on 16 vCPUs.", "r²SCAN+SOC single point with band energies, 19 runs (9 atoms, 98 k-points): from 36 s (bands at 106 k-points) to 2.4 min (bands at 107 k-points) on 16 vCPUs (Intel Xeon), summing to 24 min.", "BoltzTraP2, band interpolation and Boltzmann transport, 4 runs (9 atoms, 6 bands): from 18 s (1,185 irreducible k-points) to 1.7 min (2,353 irreducible k-points) on 4 vCPUs (AMD EPYC), summing to 4.3 min.", "Together these used 9.2 vCPU-hours."]}}